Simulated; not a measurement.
{"material": "amorphous SiO₂/largely crystalline HfO₂ with an oxide layer of 50% Sr and 50% Y", "family": "dipole layers between amorphous silica and largely crystalline hafnia", "design": {"dopant": "Sr", "codopant": "Y", "share": 50}, "added_cations_1e14_per_cm2": {"Sr": 3.63, "Y": 3.63}, "method": "Learned potentials made this structure. NEP89 quenched the two films, and PET-MAD relaxed them, and then, with every mass set to 25 u, melted the middle of the stack at 5000 K, held it at 3200 K for 4.5 ps, cooled it to 1400 K in 9 ps and then to 100 K, and relaxed it. r²SCAN at 500 eV (PAW, Γ point, dipole correction) then relaxed it for up to 12 steps, towards 0.12 eV/Å. Atoms tagged 0 stayed where the potentials put them, and those tagged 2 moved as one body. The undoped stacks' and crystalline oxides' values were calculated beforehand in the DFT code, with the same PAW files. A threshold shift is the vacuum step of a blank, which is the same stack with a layer of HfO₂, less this stack's.", "check_against_measurements": "This method missed its check: for six elements, differences between mean shifts were 0.32 V off, where 0.25 was allowed and predicting no change gives 0.44. That supports a large change's direction, and not its size. The other quantities are unchecked. Measured with Sr alone, in other stacks: the most negative of five caps of unknown dose (Kirsch et al., Applied Physics Letters, 2008), whose shifts were 0.25 to 0.6 V in size (Sivasubramani et al., VLSI Symposium 2007). Measured with Y alone, in other stacks: −0.14 V for 0.1 nm of its oxide, and −0.22 V for 0.7 nm (Zheng et al., IEEE Transactions on Electron Devices, 2022).", "limits": "There is no silicon channel, gate metal or fixed charge, and the layer was put at the interface by hand. The potentials have no explicit long-range electrostatics. PET-MAD's energies favour large dipoles more than r²SCAN's do, so it probably exaggerates differences between layers. The slab's free faces can set its gap. The melt's height is fixed by an assumed volume for each oxide, which the added thickness mostly repeats.", "note": "This is one small glass. Its step scatters from glass to glass by 0.6 to 1.2 V, depending on the layer, so only the mean of many is a prediction. A state's shares are as the DFT code divides it among the atoms, and another division would give other shares.", "zero_of_the_shifts": "The blank only adds HfO₂ to HfO₂, which should shift nothing, yet its vacuum step lies 0.26 ± 0.05 V from that of the stack with no layer, for an unknown cause. So the zero of these shifts is unsure by about that much, and those from the blank were mostly more negative than the measured ones.", "threshold_shift_of_all_cells_V": {"mean": -0.611, "standard_error": 0.078, "cells": 128, "mean_from_the_stack_with_no_layer": -0.346}, "r2SCAN": {"vacuum_step_hafnia_less_silica_eV": 0.482, "slab_gap_eV": 3.315, "highest_filled_state_shares": {"O": 0.94, "Si": 0.0, "Hf": 0.04, "Sr": 0.01, "Y": 0.01}, "lowest_empty_state_shares": {"O": 0.67, "Si": 0.25, "Hf": 0.0, "Sr": 0.08, "Y": 0.0}, "threshold_shift_V": -2.304, "largest_force_left_eV_per_angstrom": 0.119, "dopants": {"Sr": {"effective_coordination_number": 5.12, "oxygen_bond_angstrom": 2.532, "share_of_its_oxygens_on_Si": 0.45, "share_of_its_oxygens_on_Hf": 0.6}, "Y": {"effective_coordination_number": 5.13, "oxygen_bond_angstrom": 2.247, "share_of_its_oxygens_on_Si": 0.5, "share_of_its_oxygens_on_Hf": 0.5}}, "Si_O_Si_bridges": 42, "oxygens_on_one_Si": 12, "O_O_bonds": 0}, "structure_from_the_learned_potentials": {"cell_angstrom": [10.5, 10.5, 29.0], "elements": "O O Si O O O O O O Si Si Si Si O O Si O Si O O O Si Si O O Si O O Si O O O O Si O Si Si O O Si O O O O O O O O Si O O O Si O O O O Si Si Si Si O Si Si O O O O O Si O O Hf O O Hf O Hf Hf O O O Hf Hf O O Hf O Hf O Hf O O O Hf O Hf O O O O O Hf O O O O O O O O O O O O O O O O Hf O O Hf Hf O O O Hf O O Hf Hf O O O Hf O O Hf Hf O Hf Hf Hf O Sr Y O O O O Sr Sr O Y Y Y O O O Sr O", "tags": "110010010100100011101110111010101001111001101001011001010110000100111010212121212121211122222212111112212222111211112111111211222211222212212122111111111111111111", "positions_angstrom": [[0.958, 4.453, 12.218], [4.231, 8.555, 9.903], [0.344, 5.976, 6.202], [9.718, 9.804, 5.39], [2.828, 2.497, 9.158], [4.152, 6.838, 7.888], [7.251, 0.693, 5.274], [8.638, 4.611, 10.975], [0.529, 8.757, 7.509], [6.765, 9.813, 13.032], [0.458, 9.596, 8.881], [3.5, 6.407, 6.461], [2.816, 8.342, 10.76], [6.832, 5.11, 6.752], [0.654, 3.058, 7.933], [5.507, 4.121, 6.62], [6.923, 10.317, 9.74], [9.262, 8.711, 11.294], [7.749, 5.857, 8.98], [6.113, 8.684, 7.894], [0.574, 2.453, 10.535], [4.391, 2.989, 9.443], [7.796, 5.953, 10.576], [4.323, 5.068, 6.005], [0.077, 8.556, 12.18], [1.362, 8.773, 13.226], [4.559, 4.06, 10.688], [5.189, 3.599, 8.128], [1.221, 2.081, 9.094], [5.562, 2.706, 5.748], [6.344, 5.961, 11.25], [8.28, 10.356, 7.478], [6.062, 0.498, 12.127], [6.818, 10.139, 8.161], [4.544, 0.043, 5.358], [0.501, 2.896, 12.158], [1.318, 4.315, 16.721], [5.754, 8.611, 13.318], [9.636, 9.334, 9.828], [5.759, 1.071, 5.911], [3.595, 9.379, 7.509], [2.533, 6.786, 11.025], [5.116, 1.669, 9.992], [9.48, 6.137, 7.131], [1.381, 2.944, 17.693], [8.721, 3.647, 7.482], [3.735, 7.748, 5.499], [1.683, 8.99, 9.742], [0.486, 8.895, 5.875], [7.652, 2.114, 10.672], [8.802, 7.153, 10.958], [1.92, 6.02, 6.679], [4.563, 8.34, 8.313], [9.362, 2.807, 12.606], [1.916, 9.595, 5.43], [1.36, 1.992, 13.109], [0.292, 7.362, 5.305], [5.471, 4.712, 11.894], [6.423, 1.036, 10.669], [8.717, 0.44, 6.006], [3.476, 9.358, 5.88], [0.119, 4.393, 5.723], [10.071, 3.192, 6.717], [8.085, 3.255, 11.719], [9.642, 1.796, 6.005], [0.574, 0.648, 8.505], [2.622, 9.146, 12.187], [0.98, 9.863, 14.346], [10.418, 5.098, 16.596], [8.234, 5.179, 7.619], [8.107, 9.406, 12.15], [5.866, 0.78, 7.508], [6.732, 5.792, 22.199], [3.028, 2.857, 19.805], [4.984, 6.906, 21.908], [6.902, 6.865, 17.612], [6.731, 4.419, 23.671], [5.003, 4.52, 19.59], [1.485, 3.129, 23.299], [6.727, 5.576, 20.097], [3.234, 4.42, 23.67], [6.762, 0.277, 20.079], [8.484, 8.379, 23.295], [3.281, 1.513, 18.308], [1.486, 9.634, 21.712], [4.041, 8.535, 16.223], [8.445, 4.207, 19.622], [10.299, 3.059, 19.75], [3.232, 5.792, 22.196], [3.233, 9.669, 23.671], [10.234, 0.546, 22.195], [10.233, 4.422, 23.672], [3.234, 1.979, 23.726], [6.734, 7.229, 23.724], [1.536, 9.325, 19.461], [1.485, 4.383, 21.715], [10.222, 6.736, 18.263], [10.322, 5.584, 19.955], [3.552, 6.012, 15.61], [6.496, 1.877, 16.371], [6.62, 5.605, 15.917], [8.482, 4.384, 21.716], [8.484, 3.128, 23.298], [10.28, 8.25, 19.762], [10.234, 1.981, 23.723], [3.233, 7.228, 23.721], [4.984, 1.657, 21.908], [10.234, 7.232, 23.723], [8.428, 0.267, 18.063], [1.343, 7.892, 17.773], [6.619, 8.338, 16.26], [8.482, 9.633, 21.711], [8.41, 5.551, 18.102], [10.187, 0.267, 19.99], [4.977, 6.083, 18.1], [6.653, 8.304, 19.233], [8.483, 6.908, 21.907], [3.226, 5.46, 20.15], [6.697, 3.12, 19.814], [6.724, 1.707, 18.36], [3.421, 8.319, 19.168], [5.052, 0.279, 18.124], [10.178, 1.571, 18.301], [6.733, 0.543, 22.198], [10.124, 1.491, 16.219], [3.256, 0.216, 20.034], [10.233, 9.672, 23.664], [1.485, 8.379, 23.295], [4.983, 9.63, 21.714], [1.485, 1.66, 21.908], [8.507, 9.373, 19.519], [1.594, 4.163, 19.66], [4.984, 4.381, 21.713], [6.734, 1.979, 23.724], [6.734, 9.67, 23.67], [4.984, 8.376, 23.297], [4.844, 3.017, 18.141], [8.483, 1.66, 21.907], [3.233, 0.543, 22.199], [3.257, 7.116, 17.352], [1.483, 6.909, 21.906], [5.038, 9.438, 19.665], [10.233, 5.794, 22.199], [4.984, 3.128, 23.297], [3.503, 1.342, 16.192], [8.415, 3.719, 15.864], [2.399, 5.456, 13.668], [7.167, 10.47, 14.438], [1.956, 3.855, 15.312], [4.612, 5.182, 13.162], [1.601, 7.337, 13.892], [4.758, 3.768, 15.883], [9.022, 9.754, 15.799], [8.802, 8.05, 17.754], [5.364, 10.373, 15.901], [1.515, 1.338, 15.15], [5.336, 7.119, 14.826], [1.494, 0.348, 18.113], [8.478, 2.826, 18.068], [6.689, 3.704, 12.468], [0.617, 5.814, 10.333], [2.065, 5.284, 17.844]]}, "structure_after_r2SCAN": {"cell_angstrom": [10.5, 10.5, 29.0], "elements": "O O Si O O O O O O Si Si Si Si O O Si O Si O O O Si Si O O Si O O Si O O O O Si O Si Si O O Si O O O O O O O O Si O O O Si O O O O Si Si Si Si O Si Si O O O O O Si O O Hf O O Hf O Hf Hf O O O Hf Hf O O Hf O Hf O Hf O O O Hf O Hf O O O O O Hf O O O O O O O O O O O O O O O O Hf O O Hf Hf O O O Hf O O Hf Hf O O O Hf O O Hf Hf O Hf Hf Hf O Sr Y O O O O Sr Sr O Y Y Y O O O Sr O", "tags": "110010010100100011101110111010101001111001101001011001010110000100111010212121212121211122222212111112212222111211112111111211222211222212212122111111111111111111", "positions_angstrom": [[1.04, 4.311, 12.306], [4.263, 8.579, 9.889], [0.344, 5.976, 6.202], [9.718, 9.804, 5.39], [2.847, 2.458, 9.123], [4.152, 6.838, 7.888], [7.251, 0.693, 5.274], [8.682, 4.537, 10.916], [0.529, 8.757, 7.509], [6.859, 9.736, 12.915], [0.458, 9.596, 8.881], [3.5, 6.407, 6.461], [2.839, 8.32, 10.705], [6.832, 5.11, 6.752], [0.654, 3.058, 7.933], [5.507, 4.121, 6.62], [6.932, 10.268, 9.733], [9.321, 8.636, 11.226], [7.748, 5.853, 8.968], [6.113, 8.684, 7.894], [0.579, 2.469, 10.5], [4.402, 2.944, 9.419], [7.843, 5.896, 10.558], [4.323, 5.068, 6.005], [0.139, 8.483, 12.091], [1.415, 8.61, 13.165], [4.575, 4.011, 10.655], [5.189, 3.599, 8.128], [1.232, 2.072, 9.078], [5.562, 2.706, 5.748], [6.397, 5.889, 11.223], [8.28, 10.356, 7.478], [6.099, 0.465, 12.106], [6.818, 10.139, 8.161], [4.544, 0.043, 5.358], [0.555, 2.775, 12.154], [1.72, 4.093, 16.501], [5.874, 8.52, 13.194], [9.637, 9.255, 9.759], [5.759, 1.071, 5.911], [3.595, 9.379, 7.509], [2.576, 6.755, 10.858], [5.15, 1.638, 9.966], [9.48, 6.137, 7.131], [1.762, 2.734, 17.47], [8.721, 3.647, 7.482], [3.735, 7.748, 5.499], [1.716, 9.065, 9.739], [0.486, 8.895, 5.875], [7.717, 2.037, 10.604], [8.861, 7.069, 10.958], [1.92, 6.02, 6.679], [4.563, 8.34, 8.313], [9.4, 2.737, 12.584], [1.916, 9.595, 5.43], [1.382, 1.742, 12.985], [0.292, 7.362, 5.305], [5.535, 4.625, 11.826], [6.452, 0.998, 10.648], [8.717, 0.44, 6.006], [3.476, 9.358, 5.88], [0.119, 4.393, 5.723], [10.071, 3.192, 6.717], [8.15, 3.17, 11.658], [9.642, 1.796, 6.005], [0.574, 0.648, 8.505], [2.683, 9.033, 12.174], [1.069, 9.673, 14.306], [10.855, 4.9, 16.265], [8.234, 5.179, 7.619], [8.163, 9.384, 11.988], [5.866, 0.78, 7.508], [7.138, 5.601, 21.936], [3.428, 2.672, 19.572], [5.39, 6.715, 21.645], [7.295, 6.652, 17.375], [7.137, 4.228, 23.408], [5.399, 4.33, 19.335], [1.891, 2.938, 23.036], [7.144, 5.398, 19.805], [3.64, 4.229, 23.407], [7.154, 0.08, 19.822], [8.89, 8.188, 23.032], [3.666, 1.327, 18.092], [1.892, 9.443, 21.449], [4.395, 8.335, 16.095], [8.839, 4.031, 19.367], [10.694, 2.861, 19.519], [3.638, 5.601, 21.933], [3.639, 9.478, 23.408], [10.64, 0.355, 21.932], [10.639, 4.231, 23.408], [3.64, 1.788, 23.462], [7.14, 7.038, 23.461], [1.894, 9.154, 19.226], [1.891, 4.192, 21.452], [10.597, 6.569, 18.018], [10.714, 5.389, 19.685], [3.804, 5.879, 15.443], [6.878, 1.718, 16.153], [6.956, 5.401, 15.664], [8.888, 4.193, 21.453], [8.89, 2.937, 23.035], [10.64, 8.049, 19.522], [10.64, 1.79, 23.46], [3.639, 7.037, 23.458], [5.39, 1.466, 21.645], [10.64, 7.041, 23.46], [8.816, 0.082, 17.836], [1.723, 7.712, 17.565], [6.983, 8.12, 16.018], [8.888, 9.442, 21.448], [8.829, 5.34, 17.801], [10.607, 0.057, 19.731], [5.372, 5.902, 17.86], [7.031, 8.117, 18.969], [8.889, 6.717, 21.644], [3.623, 5.286, 19.878], [7.082, 2.943, 19.57], [7.104, 1.53, 18.125], [3.792, 8.134, 18.995], [5.434, 0.104, 17.9], [10.549, 1.385, 18.089], [7.139, 0.352, 21.935], [10.44, 1.374, 16.008], [3.638, 0.038, 19.775], [10.639, 9.481, 23.401], [1.891, 8.188, 23.032], [5.389, 9.439, 21.451], [1.891, 1.469, 21.645], [8.874, 9.172, 19.275], [1.988, 3.97, 19.428], [5.39, 4.19, 21.45], [7.14, 1.788, 23.461], [7.14, 9.479, 23.407], [5.39, 8.185, 23.034], [5.218, 2.839, 17.888], [8.889, 1.469, 21.644], [3.639, 0.352, 21.936], [3.616, 6.916, 17.235], [1.889, 6.718, 21.643], [5.425, 9.242, 19.422], [10.638, 5.603, 21.936], [5.39, 2.937, 23.034], [3.871, 1.137, 15.956], [8.8, 3.513, 15.646], [2.566, 5.33, 13.677], [7.376, 10.356, 14.285], [2.394, 3.581, 15.122], [4.725, 5.083, 13.104], [1.558, 7.134, 13.746], [5.123, 3.528, 15.605], [9.274, 9.61, 15.581], [9.171, 7.864, 17.5], [5.636, 10.178, 15.723], [1.819, 1.129, 15.026], [5.622, 6.938, 14.684], [1.876, 0.158, 17.833], [8.865, 2.637, 17.852], [6.737, 3.597, 12.378], [0.624, 5.717, 10.499], [2.446, 5.068, 17.622]]}, "run_times": ["melt and quench of 2 cells with the learned potential PET-MAD, 64 runs (162 atoms): 1,998 to 7,492 s each on 4 vCPUs (AMD EPYC, Intel Xeon).", "r²SCAN relaxation, 128 runs (162 atoms): 122 to 1,138 s each on 16 vCPUs (AMD EPYC, Intel Xeon).", "HSE06 single point, 4 runs (162 atoms): 464 to 1,174 s each on 16 vCPUs (AMD EPYC, Intel Xeon)."]}